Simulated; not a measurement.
{"formula": "Rb3MoO4", "space_group": "Pmn2_1", "property": "magnetic ground state among collinear orders", "method": {"name": "r²SCAN+U+rVV10 (U = 2.7 eV on Mo)", "program": "dft", "known_error": "On oxides and halides with a U in our tests, it told rightly whether a magnet has a net moment or is an antiferromagnet in 158 of 184, missed measured ordered moments by 0.3 μB on average, and gave an order to 10 of 11 that really have none. Its competing phases and elements may have used any of our builds. Put on one zero, their energies agreed within 0.13 meV per atom in nine of ten, but about one magnetic run in fifty ended in another state."}, "notes": ["The moments are spins alone, and a site's is that within a sphere whose radius is about 0.4 of its atom's shortest bond. That holds only a third to three quarters of a 4d or 5d ion's spin.", "A label such as O1 counts that element's sites, in the structure's order.", "A U can give moments to a compound with one d electron that really has none, as it does the metal SrVO₃, and VO₂, whose ions really pair."], "caution": "Some of these results are doubtful; see the notes after them.", "structure": {"cell": {"a": 8.891, "b": 6.043, "c": 6.264}, "sites": [["Rb", "2a", 0, 0.3119, 0], ["Rb", "4b", 0.2543, 0.2026, 0.4855], ["Mo", "2a", 0, 0.7768, 0.5021], ["O", "2a", 0, -0.0356, 0.7326], ["O", "2a", 0, 0.9157, 0.2415], ["O", "4b", 0.1871, 0.6508, 0.5232]], "relaxed_in": "r²SCAN+U+rVV10 (U = 2.7 eV on Mo)", "starting_structure": "a calculated one from the Alexandria database"}, "values": {"magnetic_order": "antiferromagnetic", "kind_of_order_is_decided_in_this_method": false, "net_moment_μB_per_formula_unit": 0.0, "site_moments_μB": {"Mo": [0.4, -0.4], "O1": [0.04, -0.04], "O2": [0.03, -0.03]}, "list_of_orders": [{"order": "the ground state's order (spins opposed in all of the Mo–Mo pairs at 6.04 Å, half at 6.07 Å and all at 6.26 Å)", "energy_meV_per_magnetic_atom": -2.2}, {"order": "spins opposed in none of the Mo–Mo pairs at 6.04 Å, half at 6.07 Å and all at 6.26 Å", "energy_meV_per_magnetic_atom": -1.5}, {"order": "spins opposed in all of the Mo–Mo pairs at 6.04 Å, none at 6.07 Å and none at 6.26 Å", "energy_meV_per_magnetic_atom": -1.1}, {"order": "spins opposed in all of the Mo–Mo pairs at 6.04 Å, half at 6.07 Å and none at 6.26 Å", "energy_meV_per_magnetic_atom": -0.8}, {"order": "parallel spins", "energy_meV_per_magnetic_atom": 0}]}, "ground_state": {"method": "r²SCAN+U+rVV10", "program": "dft", "energy_above_hull_meV_per_atom": 21}, "notes_on_the_results": {"notes": ["A second start reached a lower form with another magnetic state, so the kind of order isn't decided.", "By their coarse meshes of k-points, the list's energies can be several meV off.", "The crystal's relaxation moved far from the starting structure.", "Started from a learned potential's guess instead, DFT relaxes the crystal into another form, with space group P2_1 and 21.13 Å³ per atom, which is 6 meV per atom lower, and which the energy above the hull doesn't count. That form is ferromagnetic, with moments of up to 0.41 μB within atomic spheres.", "The lowest calculated mixture of competing phases rests on the fitted energy of Mo, with which that metal's compounds are usually off by 0.1 eV for each of its atoms, and seldom by over 0.3. Alloys and other metal-rich compounds of Mo are left out in r²SCAN+U+rVV10, and one of them might lower the mixture.", "Spins are opposed in all of the Mo–Mo pairs at 6.04 Å and in half at 6.07 Å. The spins form alternating (011) layers, 4.3 Å apart. With its spins parallel, the net moment is 1.00 μB per formula unit, which counts the spin outside the spheres too.", "This is the lowest state found from 14 collinear starts. The list's distances and energies, per Mo, are from rougher runs with fewer k-points, on the structure relaxed from parallel spins. With the full k-points, and relaxed only where that promised a gain, this state lies 2.2 meV per Mo below parallel spins. Relaxing this order promised next to no gain, so its structure is the one to which the parallel start relaxed. The list leaves out further states, from −0.6 up.", "The electrons with a U may settle in several states, and this is the lowest that a search found in this cell.", "The gap in r²SCAN+U+rVV10 may be too narrow, but a U on Mo or W can also open a gap in a crystal that is really a metal."]}}